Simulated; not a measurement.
{"formula": "K2ZrSe3", "space_group": "Cmcm", "property": "electric field gradients and quadrupole couplings", "method": {"name": "r²SCAN+rVV10", "program": "dft", "known_error": "In our tests on 74 crystals, 83 quadrupole couplings of various elements lay typically 10% from the measured ones, and within 25% four times in five, though small ones can be far off."}, "notes": ["The gradients are for atoms at rest. Vzz is the tensor's principal value of largest size. A coupling is the size of eQVzz/h, for the isotope's tabulated quadrupole moment Q (Stone, IAEA, INDC(NDS)-0833, 2021). A site's number counts its element's sites in the structure's order.", "The remaining notes are on the crystal's structure and ground state.", "The gap in r²SCAN+rVV10 is typically 20 to 30% too narrow, by our tests."], "caution": "Some of these results are doubtful; see the notes after them.", "values": {"sites": {"K": {"Vzz_1e21_V_per_m2": -1.32, "asymmetry": 0.73, "Vzz_axis": "along b", "isotope": "39K", "quadrupole_coupling_size_MHz": 1.93, "highest_NQR_line_MHz": 1.05}, "Zr": {"Vzz_1e21_V_per_m2": 3.06, "asymmetry": 0.88, "isotope": "91Zr", "quadrupole_coupling_size_MHz": 13.0, "highest_NQR_line_MHz": 3.51}, "Se1": {"Vzz_1e21_V_per_m2": -4.49, "asymmetry": 0.37}, "Se2": {"Vzz_1e21_V_per_m2": -2.13, "asymmetry": 0.21}}}, "structure": {"cell": {"a": 12.277, "b": 8.726, "c": 7.121}, "sites": [["K", "8g", 0.1615, 0.1699, 0.25], ["Zr", "4c", 0, 0.5891, 0.25], ["Se", "4c", 0, 0.8705, 0.25], ["Se", "8e", 0.3521, 0, 0]], "relaxed_in": "r²SCAN+rVV10", "starting_structure": "a calculated one from the Alexandria database"}, "ground_state": {"method": "r²SCAN+rVV10", "program": "dft", "energy_above_hull_meV_per_atom": 29, "magnetic_order": "none"}, "notes_on_the_results": {"notes": ["Where the asymmetry is near 1, Vzz's sign and axis say little.", "The remaining notes are on the crystal's structure and ground state.", "The crystal lies 29 meV per atom above another structure of this formula, one built by analogy with a form of Na₂ZrSe₃, in space group C2/m."]}, "run_times": {"this_property": ["r²SCAN+rVV10 single point with electric field gradients (12 atoms, 120 k-points): 35 s on 4 vCPUs (Intel Xeon)."]}}